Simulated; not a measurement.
{"formula": "Cu2Mn3Ti(PO4)6", "space_group": "P1", "property": "relaxed structure and formation energy", "method": {"name": "r²SCAN+U (U = 1.7 eV on Mn and 1.4 eV on Ti)", "program": "dft", "known_error": "On oxides and halides with a U in our tests, it missed measured formation enthalpies by 0.03 eV per atom and volumes by 1% on average. Its competing phases and elements may have used any of our builds. Put on one zero, their energies agreed within 0.13 meV per atom in nine of ten, but about one magnetic run in fifty ended in another state."}, "notes": ["A learned potential took the relaxation's first steps, and DFT finished it. No distortion of lower symmetry was looked for, except any that an order of spins or orbitals brings, so the crystal may be unstable against one.", "The hull is built from a list of measured and predicted phases of these elements, in the same method. Most of those were relaxed by a learned potential and then loosely by DFT, which in a few left the potential's cell as it was.", "The energies of the metals with a U, and of O₂, F₂ and Cl₂, each have a shift that is fitted to measured formation enthalpies.", "A label such as Cu1 counts that element's sites, in the structure's order.", "The formation energy is relative to fcc Cu, Mn's fitted energy, Ti's fitted energy, black P (measured enthalpies usually start from red P or else from white P, which lies higher) and O₂'s fitted energy.", "r²SCAN binds monovalent Cu in oxides too weakly against divalent Cu and the metal, by about 0.1 eV for each Cu atom in our test against measurement. So it makes Cu₂O unstable against CuO and Cu, though the real one is stable.", "r²SCAN+U can choose the wrong magnetic order, or give one to a crystal that really has none.", "With a U, an order of the d orbitals can distort a crystal far more than it really does."], "caution": "Some of these results are doubtful; see the notes after them.", "values": {"formation_energy_eV_per_atom": -2.233, "energy_above_hull_meV_per_atom": 49, "band_gap_eV": 0.51, "gap_is_direct": true, "least_direct_gap_eV": 0.51, "density_g_per_cm3": 3.53, "volume_Å3_per_atom": 11.87, "magnetic_order": "ferrimagnetic", "kind_of_order_is_decided_in_this_method": false, "net_moment_μB_per_formula_unit": 9.0, "dimensions_of_bonding": 3, "is_polar": true, "nearest_neighbours_Å": {"P–O": 1.49, "Mn–O": 1.83, "Ti–O": 1.85, "Cu–O": 1.94}, "neighbours": {"Cu1": "6 O (4 at 1.98 to 2.11 and 2 at 2.42 to 2.69 Å)", "Cu2": "6 O at 1.94 to 2.35 Å", "Mn1 and Mn2": "6 O (5 at 1.86 to 2.08 and 1 at 2.44 to 2.48 Å) [MnO₆ octahedron, uneven bonds, angles 70 to 108°]", "Mn3": "6 O at 1.83 to 1.99 Å [MnO₆ octahedron, angles 76 to 101°]", "Ti": "6 O at 1.85 to 2.06 Å [TiO₆ octahedron, uneven bonds, angles 75 to 100°]", "P1, P2, P3, P4, P5 and P6": "4 O at 1.49 to 1.58 Å", "O1, O5 and O9": "1 P at 1.52 to 1.53 Å and 1 Ti at 1.85 to 1.90 Å (P–O–Ti 150 to 161°)", "O2 and O6": "1 P at 1.58 Å, 1 Ti at 2.05 to 2.06 Å and 1 Cu at 1.98 to 2.10 Å", "O3, O11 and O13": "1 P at 1.54 to 1.55 Å, 1 Mn at 1.87 to 1.89 Å (P–O–Mn 129 to 137°) and 1 Cu at 2.33 to 2.42 Å", "O4, O8, O12, O14 and O21": "1 P at 1.49 to 1.51 Å and 1 Mn at 1.88 to 2.08 Å (P–O–Mn 143 to 158°)", "O7 and O18": "1 P at 1.52 Å, 1 Cu at 1.94 to 1.96 Å (P–O–Cu 150 to 151°) and 1 Mn at 2.44 to 2.48 Å", "O10, O15, O19 and O23": "1 P at 1.55 to 1.58 Å, 1 Mn at 1.97 to 1.99 Å and 1 Cu at 1.99 to 2.11 Å", "O16, O17, O20 and O24": "1 P at 1.50 to 1.53 Å and 1 Mn at 1.83 to 1.86 Å (P–O–Mn 147 to 160°)", "O22": "1 P at 1.53 Å, 1 Ti at 1.91 Å (P–O–Ti 140°) and 1 Cu at 2.69 Å"}, "shortest_distances_of_other_pairs_Å": {"Cu–Mn": 2.93, "Cu–Ti": 2.99}, "lowest_mixture_of_other_formulas": [{"formula": "MnPO4", "space_group": "P2_1/c", "share_of_atoms": 0.333, "formation_energy_eV_per_atom": -2.34, "structure_is_by_analogy": true}, {"formula": "Cu2P2O7", "space_group": "C2/c", "share_of_atoms": 0.306, "formation_energy_eV_per_atom": -1.905, "structure_is_from": "the Materials Project"}, {"formula": "TiP2O7", "space_group": "P2_1/c", "share_of_atoms": 0.278, "formation_energy_eV_per_atom": -2.761, "structure_is_by_analogy": true}, {"formula": "MnO2", "space_group": "P4_2/mnm", "share_of_atoms": 0.083, "formation_energy_eV_per_atom": -1.836, "structure_is_from": "the Materials Project"}], "energy_above_that_mixture_meV_per_atom": 49}, "structure": {"cell": {"a": 8.116, "b": 8.362, "c": 8.446, "alpha": 116.45, "beta": 92.67, "gamma": 118.23}, "sites": [["Cu", "1a", 0, 0, 0], ["Cu", "1a", 0.4876, 0.9843, 0.4869], ["Mn", "1a", 0.354, 0.2829, 0.6421], ["Mn", "1a", 0.6257, 0.6929, 0.3308], ["Mn", "1a", 0.8463, 0.2733, 0.1331], ["Ti", "1a", 0.1298, 0.6973, 0.8375], ["P", "1a", 0.0261, 0.7673, 0.2332], ["P", "1a", 0.2453, 0.5105, 0.4547], ["P", "1a", 0.4319, 0.198, 0.9504], ["P", "1a", 0.5567, 0.7819, 0.0241], ["P", "1a", 0.7261, 0.4535, 0.5061], ["P", "1a", 0.9483, 0.2026, 0.7446], ["O", "1a", 0.0221, 0.4374, 0.8208], ["O", "1a", 0.0511, 0.8132, 0.0711], ["O", "1a", 0.0919, 0.3476, 0.2555], ["O", "1a", 0.1045, 0.1632, 0.6823], ["O", "1a", 0.1743, 0.6231, 0.603], ["O", "1a", 0.2231, 0.0033, 0.9129], ["O", "1a", 0.2236, 0.9103, 0.3891], ["O", "1a", 0.2972, 0.3803, 0.4987], ["O", "1a", 0.3884, 0.798, 0.9603], ["O", "1a", 0.4187, 0.6925, 0.4455], ["O", "1a", 0.4386, 0.176, 0.7595], ["O", "1a", 0.4476, 0.3959, 0.0933], ["O", "1a", 0.5445, 0.8009, 0.2123], ["O", "1a", 0.5474, 0.589, 0.8778], ["O", "1a", 0.5536, 0.2723, 0.5178], ["O", "1a", 0.5918, 0.1658, 0.0041], ["O", "1a", 0.6701, 0.5791, 0.4603], ["O", "1a", 0.7514, 0.0557, 0.5879], ["O", "1a", 0.7645, 0.9835, 0.0693], ["O", "1a", 0.7983, 0.3376, 0.3592], ["O", "1a", 0.8782, 0.8178, 0.3031], ["O", "1a", 0.8804, 0.6153, 0.7024], ["O", "1a", 0.9266, 0.1631, 0.9101], ["O", "1a", 0.9462, 0.5295, 0.1484]], "relaxed_in": "r²SCAN+U (U = 1.7 eV on Mn and 1.4 eV on Ti)", "before_relaxation": {"source": "a calculated one from the Materials Project", "space_group": "R3", "cell": {"a": 8.577, "c": 20.993}, "sites": [["Cu", "3a", 0, 0, 0], ["Cu", "3a", 0, 0, 0.4986], ["Mn", "3a", 0, 0, 0.1419], ["Mn", "3a", 0, 0, 0.6424], ["Mn", "3a", 0, 0, 0.8566], ["Ti", "3a", 0, 0, 0.3561], ["P", "9b", 0.0004, 0.7072, 0.2483], ["P", "9b", 0.0011, 0.2902, 0.7496], ["O", "9b", 0.0053, 0.805, 0.1872], ["O", "9b", 0.0057, 0.1978, 0.6881], ["O", "9b", 0.0199, 0.1846, 0.4196], ["O", "9b", 0.0234, 0.8391, 0.9218], ["O", "9b", 0.1416, 0.4694, 0.4778], ["O", "9b", 0.1451, 0.6683, 0.9752], ["O", "9b", 0.1713, 0.6875, 0.2443], ["O", "9b", 0.1723, 0.4821, 0.7444]]}}, "notes_on_the_results": {"notes": ["The crystal's relaxation began in space group R3 with 36 atoms in the primitive cell, and didn't keep that symmetry.", "Through its 6 O, Cu1 shares faces with 1 Mn and 1 Ti, and corners with 6 P. Through its 6 O, Cu2 shares faces with 2 Mn, and corners with 6 P. Through its 6 O, each Mn shares a face with 1 Cu, and corners with 6 P. Through its 6 O, Ti shares a face with 1 Cu, and corners with 6 P. Through its 4 O, each P shares corners with 2 Cu, 3 Mn and 1 Ti.", "No other structure of this formula was found to lie lower.", "The magnetic order is undecided, since the lowest states are too close to rank with confidence.", "The gap depends on the order: in r²SCAN+U and on the same k-points, another state, with opposed spins and no net moment, has a gap that is 0.15 eV wider.", "Occupations of the d shells' natural orbitals, out of 1 for each spin, with U = 1.7 eV on Mn and 1.4 eV on Ti: Mn1, majority 0.99 × 3, 0.98, 0.41 and minority 0.23, 0.12, 0.09, 0.07, 0.06; Mn3, majority 0.99 × 3, 0.46, 0.45 and minority 0.30, 0.28, 0.16, 0.14, 0.12; Mn2, majority 0.99 × 3, 0.98, 0.39 and minority 0.23, 0.13, 0.09, 0.07, 0.06; Ti, 0.28, 0.26, 0.18, 0.17, 0.15 in both spins.", "The electrons with a U may settle in several states, and this is the lowest that a search found in this cell. The orbitals with a U have less symmetry than the starting structure, and the atoms were free to follow.", "The band gap is direct, at the zone-boundary point k = (0.5, −0.5, 0). Both edges of the gap belong to the majority spin. The conduction bands are as low at the zone-boundary point k = (0.5, −0.5, 0.5), to within 0.01 eV. Here k is in the reciprocal axes of the conventional cell.", "The crystal has moments on Cu, which has no U, and in our tests on such compounds the gap in r²SCAN+U was typically a third of HSE06's."]}, "run_times": {"relaxation_and_ground_state": ["The learned potential PET-OMat, first guess at the structure, which DFT may not use (36 atoms): 18 s on 4 vCPUs (AMD EPYC).", "r²SCAN+U single point (36 atoms, 3×3×3 k-mesh, spin-polarised): 59 s on 16 vCPUs (AMD EPYC).", "r²SCAN+U search for the lowest filling of the orbitals, 3 runs (36 atoms, spin-polarised, light settings): from 36 s (8 k-points) to 29 min (9 k-points) on 4 vCPUs (AMD EPYC), summing to 32 min.", "r²SCAN+U single point, 91 runs (spin-polarised): from 22 s (36 atoms, 3×3×3 k-mesh) to 3.7 min (36 atoms, 192 k-points) on 16 vCPUs (AMD EPYC), summing to 1.8 h.", "r²SCAN+U relaxation, 4 runs (spin-polarised): from 60 s (36 atoms, 48 k-points, 2 steps) to 7.6 min (36 atoms, 98 k-points, 19 steps) on 16 vCPUs (AMD EPYC), summing to 16 min.", "r²SCAN+U single point with band energies, 3 runs (36 atoms, 144 k-points, spin-polarised): from 2.5 min (bands at 30 k-points) to 4.0 min (bands at 198 k-points) on 16 vCPUs (AMD EPYC), summing to 9.1 min.", "Together these used 38 vCPU-hours."]}}